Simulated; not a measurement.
{"material": "amorphous As₁₆Se₇₈Te₆", "nominal_atomic_percent": {"As": 16.0, "Se": 78.0, "Te": 6.0}, "how_its_cells_were_made": "A learned potential (a NEP) cooled 6 melts of about 100 atoms (starting temperature 1200 K) at 0.7 K/ps, under 0.3 GPa, and another, PET-MAD, annealed them. VASP, in r²SCAN+rVV10 without spin, then relaxed each glass's atoms and volume at 0 K. The melts were cooled under a load, which was chosen to bring six trial glasses near their measured densities. So fast a quench leaves more disorder than a real glass has, and the composition may really crystallise or unmix.", "cell": "Number 4 of 5. One cell's values scatter about the glass's.", "atoms_in_the_cell": {"As": 16, "Se": 78, "Te": 6}, "structure": {"method": "A learned potential's quench, last relaxed in r²SCAN+rVV10 by our DFT code.", "cubic_cell_side_angstrom": 14.561, "positions_angstrom": {"As": [[10.79, 6.23, 5.28], [1.68, 0.04, 2.75], [6.49, 0.04, 0.81], [9.28, 3.0, 8.12], [13.34, 0.1, 10.08], [8.67, 10.92, 12.74], [2.51, 8.02, 10.57], [3.63, 12.99, 12.29], [13.25, 9.28, 8.61], [0.62, 3.75, 1.26], [1.45, 11.81, 14.38], [10.24, 13.98, 1.07], [9.32, 8.82, 2.65], [12.91, 13.74, 6.53], [13.27, 3.58, 9.31], [11.65, 12.84, 12.37]], "Se": [[6.93, 2.8, 9.0], [13.23, 8.0, 10.69], [13.92, 6.55, 6.7], [0.49, 5.3, 8.98], [5.18, 4.31, 4.91], [8.54, 4.2, 6.16], [0.36, 1.92, 5.52], [10.52, 11.1, 11.17], [3.04, 7.81, 12.89], [3.81, 3.94, 13.6], [11.3, 8.2, 1.4], [8.54, 1.04, 1.56], [7.04, 12.23, 0.92], [10.85, 13.69, 5.26], [8.36, 7.44, 13.74], [7.62, 8.87, 12.03], [2.12, 11.19, 4.39], [2.87, 1.25, 10.71], [0.93, 12.37, 8.77], [14.26, 10.88, 10.1], [7.21, 7.85, 6.12], [11.36, 9.32, 13.93], [14.16, 1.12, 3.44], [8.75, 3.7, 13.33], [6.3, 13.91, 4.48], [5.58, 5.45, 13.69], [1.22, 13.29, 12.51], [8.75, 2.53, 4.48], [6.62, 11.26, 9.51], [9.71, 13.99, 13.31], [5.28, 9.03, 6.75], [2.19, 13.46, 4.88], [13.43, 5.28, 0.33], [7.62, 1.12, 10.51], [9.27, 4.88, 9.56], [11.65, 13.69, 8.56], [5.56, 11.04, 5.52], [12.06, 3.7, 7.3], [7.46, 8.42, 1.13], [8.73, 8.35, 7.85], [12.67, 7.54, 4.67], [5.04, 6.32, 3.67], [3.97, 1.26, 7.07], [13.67, 11.41, 6.16], [2.52, 4.37, 8.16], [9.05, 12.14, 2.12], [8.0, 12.06, 7.83], [9.17, 6.55, 3.54], [0.33, 12.94, 1.69], [4.29, 0.75, 12.54], [11.89, 12.66, 3.42], [12.24, 10.55, 4.45], [2.58, 5.05, 0.84], [4.53, 6.93, 9.85], [2.81, 10.96, 8.26], [4.3, 10.79, 3.57], [7.2, 4.25, 0.4], [7.11, 2.04, 12.55], [12.03, 4.28, 3.89], [3.59, 14.43, 8.92], [3.5, 10.24, 10.37], [3.84, 12.18, 0.0], [0.63, 8.43, 7.35], [11.44, 1.4, 10.82], [7.08, 12.33, 11.56], [3.12, 7.32, 4.57], [9.73, 10.42, 7.46], [0.8, 8.04, 13.7], [12.3, 2.68, 12.61], [3.82, 4.69, 10.08], [1.06, 2.0, 14.18], [5.15, 0.46, 2.76], [10.93, 7.62, 10.67], [3.43, 3.02, 4.04], [1.44, 3.94, 5.05], [0.16, 1.63, 8.84], [11.06, 2.09, 4.41], [11.37, 5.85, 8.94]], "Te": [[12.61, 11.51, 14.48], [6.42, 1.04, 6.4], [1.11, 6.8, 3.09], [11.39, 4.24, 1.38], [13.28, 1.02, 14.3], [1.03, 9.05, 1.42]]}}, "density": {"method": "The volume that VASP's r²SCAN+rVV10 gave after the learned potential's quench.", "known_error": "It was about 4% under the measured density in 32 chalcogenide glasses and films.", "g_per_cm3": 4.37}, "thermal_conductivity": {"method": "Calculated by the harmonic theory of Allen and Feldman, in r²SCAN+rVV10 without spin, by our plane-wave PAW DFT code. That relaxed the cell's atoms again at its volume, to 0.003 eV/Å, and found its force constants by perturbation theory, at 300 eV and Γ. They were interpolated to 4×4×4 wavevectors, with the long-ranged forces of the Born charges. A mode's diffusivity sums its couplings to the others by the heat flux, and we gave that sum's delta function a Gaussian's standard deviation of 0.34 meV, which is four spacings of the lower half of the modes. The modes have Bose–Einstein statistics, and the structure is frozen at every temperature. Anharmonicity, the long free paths of sound waves, any electrons' heat and a film's interfaces are left out.", "known_error": "It usually reads low, and it failed its check on changes. For about 35 chalcogenide glasses and films at room temperature, it gave a median of about 0.75 of the measured value, and 0.6 to 1.15 for eight in ten. Most bulk selenides read about 0.7, as did Ge₂Sb₂Te₅, the best-measured film, while one laboratory's films and two Te-rich glasses mostly read high. It followed the changes among bulk Ge–Ga–Se glasses, but among like tellurides it did worse than assuming none. Other temperatures are unchecked, and many such glasses soften or crystallise below 600 K.", "at_300_k_w_per_m_k": 0.131, "along_x_y_and_z_at_300_k_w_per_m_k": [0.12, 0.14, 0.132], "by_temperature_w_per_m_k": {"100 K": 0.12, "150 K": 0.126, "200 K": 0.129, "250 K": 0.13, "300 K": 0.131, "400 K": 0.131, "500 K": 0.132, "600 K": 0.132}}, "dielectric_response": {"method": "Perturbation theory in r²SCAN+rVV10 by our DFT code, on one shifted k-point, with the ions' part from the harmonic modes at Γ. One soft mode can dominate that part in a cell.", "known_error": "These weren't checked against measurements, and defect levels in a quenched cell's gap can inflate them. In 99 chalcogenide cells the electronic constant was a median 6% above that of a method in VASP, and the static one 9%. In this cell, the program warned that the k-points may be too few for this response.", "electronic_dielectric_constant": 8.39, "static_dielectric_constant": 11.9, "mean_born_charges_e": {"As": 1.8, "Se": -0.41, "Te": 0.46}}, "notes_on_the_results": {"remarks": ["One melt gave no relaxation. The relaxation stalled."]}, "run_times": ["r²SCAN+rVV10 relaxation, perturbation theory with a field and Allen–Feldman sums in our DFT code (100 atoms): 1,240 s on 16 vCPUs (AMD EPYC)."]}